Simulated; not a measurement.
{"formula": "C6H8CoO4", "space_group": "C2/c", "property": "effective masses", "method": {"name": "r²SCAN+rVV10 without spin–orbit coupling or phonons, as the bare bands' conductivity masses, averaged over each edge's carriers at 300 K", "program": "The DFT code and BoltzTraP2 26.3.1", "known_error": "We have no test on magnets or on bands as narrow as its electrons' and holes', whose masses depend strongly on the functional, and whose real carriers often hop as small polarons."}, "notes": ["A carrier's mass is the harmonic mean over directions.", "The distance to the next band is the least at one k-point, among the states within 0.1 eV of the edge.", "A density-of-states mass is that of one band with both spins which would hold as many carriers.", "The moments are held in their order, which a real crystal may have lost at 300 K. Another order, even of nearly the same energy, can halve or double a heavy mass.", "Values are capped at 50 mₑ. A heavier mass is only rough, and the interpolation's noise can make it far too light.", "Coordinates of k are in the reciprocal axes of the conventional cell.", "The remaining notes are on the crystal's structure and ground state.", "Without a U, the gap in r²SCAN+rVV10 of a compound with moments on an open d shell can be several times too narrow.", "r²SCAN+rVV10 can choose the wrong magnetic order, or give one to a crystal that really has none."], "caution": "Some of these results are doubtful; see the notes after them.", "values": {"electron_mass_mₑ": "over 50", "electron_masses_by_direction_mₑ": {"at 5° from c": 43, "at 5° from the normal to the bc plane": "over 50", "along b": "over 50"}, "electron_density_of_states_mass_mₑ": 17, "effective_density_of_conduction_states_at_300_K_per_cm3": 1.7e+21, "conduction_bottom_at": "Γ", "distance_to_the_next_conduction_band_of_its_spin_eV": 0.0, "distance_to_the_conduction_bottom_of_the_other_spin_eV": 2.02, "hole_mass_mₑ": 5.6, "hole_masses_by_direction_mₑ": {"along c": 1.9, "normal to the bc plane": "over 50", "along b": "over 50"}, "hole_density_of_states_mass_mₑ": 5.3, "effective_density_of_valence_states_at_300_K_per_cm3": 3.1e+20, "valence_top_at": "Γ", "distance_to_the_next_valence_band_of_its_spin_eV": 0.14, "distance_to_the_valence_top_of_the_other_spin_eV": 0.63}, "structure": {"cell": {"a": 13.325, "b": 11.47, "c": 4.673, "beta": 109.17}, "sites": [["Co", "4e", 0, 0.0685, 0.25], ["H", "8f", 0.0775, 0.3452, 0.1387], ["H", "8f", 0.1156, 0.395, 0.8295], ["H", "8f", 0.1992, 0.4202, 0.2073], ["H", "8f", 0.2287, 0.2047, 0.2817], ["C", "8f", 0.1258, 0.1562, 0.8491], ["C", "8f", 0.1447, 0.3578, 0.0572], ["C", "8f", 0.2018, 0.2422, 0.0545], ["O", "8f", 0.099, 0.0672, 0.9729], ["O", "8f", 0.0936, 0.1755, 0.5695]], "relaxed_in": "r²SCAN+rVV10", "starting_structure": "a measured one from the Crystallography Open Database"}, "ground_state": {"method": "r²SCAN+rVV10", "program": "dft", "energy_above_hull_meV_per_atom": 110, "magnetic_order": "ferromagnetic", "kind_of_order_is_decided_in_this_method": false}, "notes_on_the_results": {"notes": ["Electrons, whose edge lies at Γ: 43.0 mₑ at 5° from c, 210 at 5° from the normal to the bc plane and 240 along b, with a harmonic mean of 93. Their density-of-states mass, that of one band with both spins which would hold as many carriers as all their valleys do, is 16.8 mₑ. At the edge's own wavevector, the next band of its spin lies 0.09 eV higher. Among the states within 0.1 eV of the edge, that vertical distance falls to zero. The other spin's edge lies about 2.02 eV higher.", "Holes, whose edge lies at Γ: 1.92 mₑ along c, 130 normal to the bc plane and 150 along b, with a harmonic mean of 5.60. Their density-of-states mass, that of one band with both spins which would hold as many carriers as all their valleys do, is 5.32 mₑ. At the edge's own wavevector, the next band of its spin lies 0.31 eV lower. Among the states within 0.1 eV of the edge, that vertical distance falls to about 0.14 eV. The other spin's edge lies about 0.63 eV lower.", "HSE06 puts the conduction bottom at zone-boundary point k = (0.5, 0.5, −0.5), so the electrons' masses may differ from these.", "The gap of these bands, 1.39 eV, is well under HSE06's, 4.34, but HSE06 can overstate the gaps of such compounds, so either may be the nearer.", "The remaining notes are on the crystal's structure and ground state.", "The magnetic order is undecided, since the lowest states are too close to rank with confidence."]}, "run_times": {"this_property": ["r²SCAN+rVV10 single point with band energies, 5 runs (38 atoms, 144 k-points, spin-polarised): from 31 s (bands at 45 k-points) to 69 s (bands at 320 k-points) on 16 vCPUs (AMD EPYC), summing to 4.1 min.", "BoltzTraP2, band interpolation and Boltzmann transport (38 atoms, 5 bands, 354 irreducible k-points): 4 s on 4 vCPUs (AMD EPYC).", "Together these used 66 vCPU-minutes."]}}